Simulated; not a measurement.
{"formula": "ZnMn2S4", "space_group": "Fd-3m", "property": "pair of antisites", "of": {"defect": "Mn and Zn on each other's sites", "charge": 0}, "method": {"name": "r²SCAN supercell, relaxed in a fixed cell", "program": "dft", "known_error": "It wasn't checked against measurement; in our tests larger cells changed it by up to 0.52 eV, and may change it by more where the two atoms aren't neighbours or leave their sites."}, "notes": ["Two nearby atoms of unlike elements, from among Mn and Zn, were exchanged in a ferromagnetic supercell of 56 atoms that repeats every 10.1 Å, and all atoms were relaxed in the fixed cell.", "The remaining notes are on the crystal's structure and ground state.", "Without a U, r²SCAN can turn an insulating sulfide or selenide with moments into a metal, as r²SCAN did GaV₄S₈ in our tests, though most such metals had no gap in HSE06 either.", "r²SCAN can give a metal moments that are too large, or that the real one lacks, and can choose the wrong order."], "caution": "The crystal's structure or ground state is in some doubt; see the notes after the results.", "structure": {"origin_choice": 2, "cell": {"a": 10.114}, "sites": [["Zn", "8a", 0.125, 0.125, 0.125], ["Mn", "16d", 0.5, 0.5, 0.5], ["S", "32e", 0.2579, 0.2579, 0.2579]], "relaxed_in": "r²SCAN", "starting_structure": "a calculated one from the Materials Project"}, "values": {"energy_to_exchange_two_nearby_atoms_eV": 0.6}, "ground_state": {"method": "r²SCAN", "program": "dft", "energy_above_hull_meV_per_atom": 39, "magnetic_order": "ferromagnetic"}, "notes_on_the_results": {"notes": ["The pair is Mn–Zn (4.19 Å), whose exchange takes 0.60 eV.", "The mean distance to the atoms that were nearest to each site goes from 2.45 to 2.49 Å with Zn on Mn's site (6 S) and from 2.33 to 2.36 Å with Mn on Zn's site (4 S).", "The exchanged atoms' moments: Mn +4.0 μB, against +3.8 on its own site. Each is counted in a sphere whose size follows the atom's shortest bond, so part of a change can come from that.", "A learned potential (PET-OMat) gave DFT its first guess, and found no other low minimum by pushing the atoms around this pair, leaving aside any in which it goes back.", "The remaining notes are on the crystal's structure and ground state.", "The Mn ions lie on a symmetry axis and, by a rough count from the net moment, may have their d level partly filled, and no run started from a Jahn–Teller distortion that alternates from ion to ion. So r²SCAN could have missed a gap that needs such a distortion, or an order of the orbitals or charges."]}, "run_times": {"this_property": ["The learned potential PET-OMat, relaxations of a supercell with an antisite pair (56 atoms, 1 defect position): 32 s on 16 vCPUs (AMD EPYC).", "r²SCAN relaxation in a fixed cell, 2 runs (56 atoms, 3×3×3 k-mesh, spin-polarised, 4 steps): 51 to 78 s each on 16 vCPUs (AMD EPYC).", "r²SCAN single point, 3 runs (spin-polarised): from 12 s (14 atoms, 108 k-points) to 2.2 min (56 atoms, 3×3×3 k-mesh) on 4 vCPUs, summing to 2.8 min.", "r²SCAN single point (56 atoms, 128 k-points, spin-polarised): 3.6 min on 16 vCPUs (Intel Xeon 6975P-C).", "Together these used 1.9 vCPU-hours.", "Its runs, timed or not, include those on the perfect crystal."]}}